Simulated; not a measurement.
{"formula": "LiSrLaO3", "space_group": "Pnma", "property": "relaxed structure and formation energy", "method": {"name": "r²SCAN", "program": "dft", "known_error": "On oxides and halides in our tests, it missed measured formation enthalpies by 0.07 eV per atom and volumes by 1% on average. Its competing phases and elements may have used any of our builds. Put on one zero, their energies agreed within 0.13 meV per atom in nine of ten, but about one magnetic run in fifty ended in another state."}, "notes": ["A learned potential took the relaxation's first steps, and DFT finished it. No distortion of lower symmetry was looked for, except any that an order of spins or orbitals brings, so the crystal may be unstable against one.", "The hull is built from a list of measured and predicted phases of these elements, in the same method. Most of those were relaxed by a learned potential and then loosely by DFT, which in a few left the potential's cell as it was.", "A label such as O1 counts that element's sites, in the structure's order.", "Our list of phases has no other structure of this formula, so none was compared.", "The gap in r²SCAN is typically 20 to 30% too narrow, by our tests."], "structure": {"cell": {"a": 6.897, "b": 3.582, "c": 13.442}, "sites": [["Li", "4c", 0.1272, 0.25, 0.1358], ["Sr", "4c", 0.0857, 0.25, 0.7183], ["La", "4c", 0.2467, 0.25, 0.4575], ["O", "4c", 0.0051, 0.25, 0.9025], ["O", "4c", 0.1834, 0.25, 0.2783], ["O", "4c", 0.3677, 0.25, 0.0631]], "relaxed_in": "r²SCAN", "before_relaxation": {"source": "a calculated one from the Open Quantum Materials Database", "space_group": "Pnma", "cell": {"a": 6.877, "b": 3.564, "c": 13.423}, "sites": [["Li", "4c", 0.1227, 0.25, 0.1347], ["Sr", "4c", 0.0884, 0.25, 0.7181], ["La", "4c", 0.2451, 0.25, 0.457], ["O", "4c", 0.0088, 0.25, 0.9031], ["O", "4c", 0.1807, 0.25, 0.2787], ["O", "4c", 0.368, 0.25, 0.0629]]}}, "values": {"formation_energy_eV_per_atom": -3.028, "energy_above_hull_meV_per_atom": 0, "cohesive_energy_eV_per_atom": 5.67, "band_gap_eV": 3.86, "gap_is_direct": true, "least_direct_gap_eV": 3.86, "density_g_per_cm3": 5.63, "volume_Å3_per_atom": 13.84, "magnetic_order": "none", "dimensions_of_bonding": 3, "is_polar": false, "nearest_neighbours_Å": {"Li–O": 1.92, "La–O": 2.42, "Sr–O": 2.53}, "neighbours": {"Li": "4 O (1 at 1.92, 1 at 1.95 and 2 at 2.07 Å) [LiO₄ tetrahedron, angles 105 to 119°]", "Sr": "7 O at 2.53 to 2.77 Å [1 more O at 3.32 Å]", "La": "7 O at 2.42 to 2.63 Å", "O1": "2 Li at 2.07 Å (119° apart), 1 Sr at 2.54 Å and 3 La at 2.59 Å", "O2": "1 Li at 1.95 Å, 1 La at 2.45 Å and 4 Sr (2 at 2.53 and 2 at 2.58 Å)", "O3": "1 Li at 1.92 Å, 3 La (2 at 2.42 and 1 at 2.63 Å) and 2 Sr at 2.77 Å"}, "shortest_distances_of_other_pairs_Å": {"Li–Sr": 2.89, "Li–La": 2.91, "Sr–Sr": 3.55, "Li–Li": 3.58, "La–La": 3.58, "Sr–La": 3.68}, "lowest_mixture_of_other_formulas": [{"formula": "La2O3", "space_group": "P-3m1", "share_of_atoms": 0.417, "formation_energy_eV_per_atom": -3.683, "structure_is_from": "the Materials Project"}, {"formula": "SrO", "space_group": "Fm-3m", "share_of_atoms": 0.333, "formation_energy_eV_per_atom": -2.976, "structure_is_from": "the Materials Project"}, {"formula": "Li2O", "space_group": "Fm-3m", "share_of_atoms": 0.25, "formation_energy_eV_per_atom": -1.982, "structure_is_from": "the Materials Project"}], "energy_above_that_mixture_meV_per_atom": -6}, "notes_on_the_results": {"notes": ["Through its 4 O, Li shares edges with 4 Sr and 3 La, and corners with 2 Li (Li–O–Li 119°) and 4 La. Through its 7 O, Sr shares faces with 2 Sr, edges with 4 Li, 2 Sr and 5 La, and corners with 4 Sr and 3 La. Through its 7 O, La shares edges with 3 Li, 5 Sr and 6 La, and corners with 4 Li and 3 Sr.", "The formation energy is relative to bcc Li, fcc Sr (ferromagnetic in r²SCAN, unlike the real metal; the moments lower that metal by about 8 meV per Sr atom), double hcp La and O₂ molecules.", "The relaxed crystal is itself among the listed phases, one from OQMD.", "No moments survive from a start with parallel spins.", "The band gap is direct, at Γ."]}, "run_times": {"relaxation_and_ground_state": ["The learned potential PET-MAD, first guess at the structure, which DFT may not use (24 atoms): 16 s on 4 vCPUs (Intel Xeon).", "r²SCAN single point, 2 runs (24 atoms): 26 s (30 k-points, spin-polarised) and 34 s (112 k-points) on 4 vCPUs (Intel Xeon).", "r²SCAN relaxation (24 atoms, 30 k-points, 6 steps): 9 s on 16 vCPUs (Intel Xeon).", "r²SCAN single point with band energies (24 atoms, 30 k-points, bands at 54 k-points): 17 s on 16 vCPUs (Intel Xeon).", "r²SCAN single point with band energies (24 atoms, 30 k-points, bands at 4 k-points): 23 s on 4 vCPUs (Intel Xeon).", "Together these used 14 vCPU-minutes."]}}